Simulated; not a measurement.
{"film": "amorphous In–Ga oxide (In:Ga = 1:1)", "defect": "one added O", "series": "Added O atoms in amorphous In–Ga oxide (In:Ga = 1:1), from site to site", "method": "Plane-wave PAW DFT in our DFT code, at the one k-point (¼, ¼, ¼) and at the film's own fixed lattice. r²SCAN found the structures, with the middle of a smooth cutoff at 330 eV in the searches and then at 540 eV. HSE06, DD-PBE0 and HISS are single points at those structures, at 510 eV. DD-PBE0 has 1/ε∞ = 0.275 of exact exchange, by the film's calculated ε∞, and HISS is a double range-separated hybrid. An even number of electrons was relaxed without spin, and then tested for a lower magnetic state in r²SCAN, but in the hybrids only at a peroxide's saddles with a narrow gap. \"HSE06, relaxed\" is no single point, but has each structure converged again in HSE06. At each charge DFT relaxed starting structures about the site. Where a first round of those gave a form of the wanted sort, with an even number of electrons, a learned potential proposed more. The lowest form of that sort was taken, which needn't be the lowest in the cell. Where hops were searched, it then settled, step by step, into any lower minimum that it reaches with its charge kept, either over less than 0.2 eV or, if that minimum is no hop away, by a way no higher than its lowest hop. The film wasn't annealed about it. At −2 the added O is an oxide ion like the rest, and is taken to be the one that is left over when all O are matched to the perfect film's sites by the least movement. At 0 two O are bonded, as a peroxide. The first starts lay within about 3.5 Å of the chosen O, and were followed wherever they relaxed to. The charge −1, which has one hole within 4.2 Å of the added O, was searched from their forms. A single hole counts as trapped if two atoms have at least 0.45 of its spin in r²SCAN, by Hirshfeld's moments. r²SCAN tends to spread a hole, and to distort the film too little about it. It may find none where a hybrid would, and the hybrids' single points may bind one too weakly. That, or a missed form, would make the correlation energy U too low. So a hole was also relaxed in HSE06 directly, with the metals pushed back from one O near the defect, and the spin set there. It began from r²SCAN's lowest minimum, or from the form with no hole, and r²SCAN's starts may include its result. In \"HSE06, relaxed\", levels and comparisons between sites take the lower of the two forms, unless that hole went over 4.2 Å away. Where it's over 0.1 eV the lower, those comparisons leave out the other methods' values that involve this charge, as a film's means always do. They leave out those values in every method where HSE06's hole didn't stay at the defect, and r²SCAN's lies over 0.2 eV above one that spread or went elsewhere. A formation energy has the Fermi level at the same method's conduction edge, counts O from ½O₂ at rest, and has Kumagai and Oba's correction for a charge's images. A level (q/q′) is the Fermi level at which those charges' lowest forms tie. Unless they say otherwise, levels are counted from the same method's conduction edge in the perfect cell, with its atoms at rest, so a positive one is in the band. The valence edge is that cell's highest filled level, and a level under it means that the holes would rather be in the band. Two charges' forms may lie at different places, and what is calculated from both then includes the energy of that move. The edges are from a 2×2×2 mesh through Γ. Electrons that spread over more than a quarter of the atoms are the band's, and give no value. Atoms' charges and spins, lengths and harmonic wavenumbers are r²SCAN's, the last with all but the defect's own atoms held. A free energy adds the ideal gases, those atoms' modes and an O₂'s spin states, less the chosen O's three modes for each O of the film that those atoms include or replace, and no other change in the film's vibrations or edges. To see whether the glass itself had relaxed, each of r²SCAN's forms was undone and relaxed, which can miss a gain. A form one hop away wasn't, and may include one. It's the end of a hop that was recorded, and others may end lower. In, Ga and Zn count as bonded to O, F or N within 2.65, 2.35 and 2.5 Å, and to Cl within 0.35 more. Two anions are bonded within 2.1 Å, or 2.3 with Cl. A metal's count of O leaves out an added O₂. Its bond to O is broken or made if it passes that length by 0.15 Å on both sides. Coordinates are in Å from the middle of the defect's anions, or from the O that has most of a lone hole, as are a form's distances to the chosen site and to other forms. The film's change leaves out any atom that is added or taken out, with its bonds.", "film's_making": "The film is modelled by 8 cubic, periodic and stoichiometric cells of 180 atoms, with no surface and no hydrogen of their own. A learned potential cooled each from a melt, at 10 K/ps from 1,900 to 700 K, at no pressure. r²SCAN relaxed the cells to zero pressure, though a cube keeps a shear stress of about 1 GPa, and aged them: it put a vacancy (neutral, and +2) or a proton at each O, or a hydride beside each metal atom, relaxed, undid that and relaxed again, and kept any form that was over 0.04 eV lower with no O–O or metal–metal bond. A wider search can still find lower ones. A sputtered or ALD film isn't made so, and its structure may differ.", "known_errors": "At 30 sites of ten such defects in three compositions, r²SCAN's search was repeated with up to twice the starts and other random shakes. Of their 55 forms, 51 kept their energy within 0.05 eV. The other four differed by 0.3 to 0.5 eV (20 to 35% of r²SCAN's mean gap), two each way, so a search can miss a lower form. In cells four times as large, relaxed again in r²SCAN at the lower cutoff and with no new search, 55 formation energies moved by 0.13 eV, and 39 levels by 0.12 (root mean squares; both about 9% of that gap). Those of charged added O, of two holes and of two trapped electrons moved by up to 0.5. At the same structures, 16 r²SCAN levels differed in VASP by 0.04 eV, and 47 formation energies by 0.08 (root mean squares; 3 and 6% of that gap). From each method's conduction edge, 27 two-electron levels of added O, and of N, F or Cl in an O's place, lay on average 0.60 eV higher in r²SCAN than in the RPA with G₀W₀'s edge, and 0.42 higher in HSE06 (20 and 14% of G₀W₀'s gap). DD-PBE0's and HISS's differed from the RPA's by 2 and 4% of it (root mean squares).", "lab_check": "No energy or level of this defect in an amorphous film was compared with a measurement, so those and their trends with composition are unchecked. We found no sound measured energy of a peroxide of In, Ga or Zn. In crystals, the enthalpies of making Li₂O₂, SrO₂ and BaO₂ from their metals' oxides and O₂ were compared with measured ones, at 298 K and with r²SCAN's harmonic modes. HSE06's were too high by 0.29 eV for each added O (a root mean square; 49% of their size), which misses our bar of 0.2 eV, DD-PBE0's by 49%, HISS's by 41% and r²SCAN's by 27%. HSE06's changes between metals were off by 17% of the measured changes, within our bar of 50%. HSE06's gap of amorphous InGaZnO₄ is 21% under measured ones, and DD-PBE0's and HISS's are 8 to 9% over.", "cell": {"atoms": "In36 Ga36 O108", "side_Å": 13.14, "film's_density_g/cm³": 6.02}, "site": "cell 1, site 140, an O that was chosen at random, apart from its cell's others", "cell's_gap_eV": {"r²SCAN": 1.6, "HSE06": 2.63, "DD-PBE0": 3.58, "HISS": 3.61, "HSE06, relaxed": 2.66}, "calculated_static_permittivity_in_the_correction": 12.9, "charges": [{"charge": "0", "starting_structures": "51", "it_is": "a peroxide ion", "bonds": ["O–O at 1.478 Å"], "its_anions": [{"atom": "O", "its_metals_(and_how_many_O_each_has)": "Ga at 1.93 Å (6 O)", "Bader_charge_e": -0.63}, {"atom": "O", "its_metals_(and_how_many_O_each_has)": "Ga at 1.87 Å (4 O), Ga at 1.91 Å (4 O)", "Bader_charge_e": -0.79}], "from_the_chosen_site_Å": 3.13, "film's_change": {"furthest_move": "O by 0.47 Å", "bonds_broken": "1 Ga–O"}, "atoms_within_3.5_Å_xyz": "O 0.10 -0.06 0.73; O -0.10 0.06 -0.73; Ga 0.78 1.70 -1.13; Ga -1.55 0.60 1.48; Ga 0.65 -1.37 -1.68; O 0.45 -2.65 -0.36; O 2.28 1.49 -0.20; O -2.34 -1.23 1.13; O -2.78 1.12 -0.05; O -0.86 2.40 1.66; O -0.65 2.82 -1.02; O 2.86 -1.14 0.44; O -0.42 0.43 3.14; Ga -2.20 1.92 -1.53; Ga 3.03 0.57 1.31; O 0.93 1.29 -2.97; O -0.60 -1.49 -3.01; In -1.38 -3.01 0.98", "its_own_atoms'_wavenumbers_cm⁻¹": [886, 610, 500, 419, 287, 218], "highest_filled_Kohn–Sham_level,_where_it's_over_the_valence_edge_and_lies_at_the_defect,_from_the_conduction_edge_eV": {"r²SCAN": -1.34, "HSE06, relaxed": -2.4}, "formation_energy_eV": {"r²SCAN": 1.23, "HSE06": 1.39, "DD-PBE0": 1.37, "HISS": 1.27, "HSE06, relaxed": 1.38}, "to_add_for_a_free_energy_eV": {"against": "0.2 bar of O₂"}}, {"charge": "−1", "starting_structures": "9, of which 4 trapped their charge on other atoms", "its_anions": [{"atom": "O", "its_metals_(and_how_many_O_each_has)": "Ga at 2.03 Å (5 O), In at 2.15 Å (6 O), Ga at 2.15 Å (5 O)", "Bader_charge_e": -1.0, "spin": 0.52}], "atoms_with_at_least_0.1_of_the_hole's_spin": [{"atom": "O", "its_metals_(and_how_many_O_each_has)": "Ga at 2.03 Å (5 O), In at 2.15 Å (6 O), Ga at 2.15 Å (5 O)", "Bader_charge_e": -1.0, "spin": 0.52, "is_the_defect's_own_atom": true}, {"atom": "O", "its_metals_(and_how_many_O_each_has)": "Ga at 1.98 Å (5 O), Ga at 2.01 Å (5 O), In at 2.22 Å (6 O)", "Bader_charge_e": -1.08, "spin": 0.41, "from_the_first_Å": 2.16, "is_the_defect's_own_atom": false}], "from_the_chosen_site_Å": 5.9, "film's_change": {"furthest_move": "O by 1.05 Å", "move_over_0.5_Å": "2 O", "bonds_broken": "1 In–O and 1 Ga–O", "bonds_made": "1 In–O"}, "atoms_within_3.5_Å_xyz": "O 0.00 0.00 0.00; Ga 1.28 0.13 -1.58; In -1.45 0.92 1.28; Ga 1.52 0.26 1.50; O 1.60 1.44 -0.08; O 0.08 0.12 2.69; O 0.84 -1.67 -2.11; O 2.63 -0.98 0.70; O -2.72 -0.76 0.93; Ga -2.52 -1.51 -0.77; O -2.04 -0.68 -2.30; O 0.25 0.57 -3.09; Ga 0.42 -2.99 -0.96; O -0.74 2.82 -1.44; O -1.42 -2.98 -0.59", "formation_energy_eV": {"r²SCAN": 0.34, "HSE06": 0.57, "DD-PBE0": 0.17, "HISS": 0.21, "HSE06, relaxed": 0.54}, "of_which_the_images'_correction_in_r²SCAN_eV": 0.09, "the_hole_as_it_relaxed_in_HSE06_directly,_with_that_method's_lengths_and_spins": {"its_anions": [{"atom": "O", "its_metals_(and_how_many_O_each_has)": "Ga at 2.04 Å (5 O), In at 2.14 Å (6 O), Ga at 2.18 Å (5 O)", "spin": 0.57}], "atoms_with_at_least_0.1_of_the_hole's_spin": [{"atom": "O", "its_metals_(and_how_many_O_each_has)": "Ga at 2.04 Å (5 O), In at 2.14 Å (6 O), Ga at 2.18 Å (5 O)", "spin": 0.57, "is_the_defect's_own_atom": true}, {"atom": "O", "its_metals_(and_how_many_O_each_has)": "Ga at 1.96 Å (5 O), Ga at 2.00 Å (5 O), In at 2.21 Å (6 O)", "spin": 0.39, "from_the_first_Å": 2.12, "is_the_defect's_own_atom": false}], "from_the_chosen_site_Å": 5.9, "from_the_other_charges'_forms_Å": {"0": 5.1, "−2": 0.7}, "film's_change": {"furthest_move": "O by 1.00 Å", "move_over_0.5_Å": "2 O", "bonds_broken": "1 In–O and 1 Ga–O", "bonds_made": "1 In–O"}, "formation_energy_eV": {"HSE06, relaxed": 0.54}}}, {"charge": "−2", "starting_structures": "48", "it_is": "an oxide ion", "its_anions": [{"atom": "O", "its_metals_(and_how_many_O_each_has)": "Ga at 1.98 Å (5 O), Ga at 2.00 Å (5 O), In at 2.08 Å (6 O)", "Bader_charge_e": -1.3}], "from_the_chosen_site_Å": 5.67, "film's_change": {"furthest_move": "O by 0.84 Å", "move_over_0.5_Å": "2 O", "bonds_broken": "1 In–O and 1 Ga–O", "bonds_made": "2 In–O"}, "atoms_within_3.5_Å_xyz": "O 0.00 0.00 0.00; Ga -1.62 -1.07 -0.38; Ga 1.65 0.35 -1.08; In -0.79 1.19 1.50; O 2.01 1.63 0.35; O -2.27 -0.44 1.33; O 1.45 -1.44 -1.80; O -1.60 -0.60 -2.17; O -0.82 -2.74 -0.24; O 0.80 0.81 -2.73; Ga 1.01 -2.74 -0.62; Ga 2.26 0.60 1.92; O 0.71 0.41 2.93; O -0.15 3.08 -1.10; Ga 0.12 -0.95 -3.24; O 3.19 -0.72 1.03", "its_own_atoms'_wavenumbers_cm⁻¹": [561, 512, 254], "formation_energy_eV": {"r²SCAN": -0.56, "HSE06": -0.59, "DD-PBE0": -1.38, "HISS": -1.41, "HSE06, relaxed": -0.66}, "of_which_the_images'_correction_in_r²SCAN_eV": 0.39, "to_add_for_a_free_energy_eV": {"against": "0.2 bar of O₂", "100 °C": 0.39}}], "between_the_charges'_forms_in_r²SCAN_Å": {"0 and −1": 5.1, "0 and −2": 4.9, "−1 and −2": 0.7}, "levels_from_the_conduction_edge_eV": {"(0/−2)": {"r²SCAN": -0.9, "HSE06": -0.99, "DD-PBE0": -1.37, "HISS": -1.34, "HSE06, relaxed": -1.02}, "(0/−1)": {"r²SCAN": -0.88, "HSE06": -0.82, "DD-PBE0": -1.19, "HISS": -1.07, "HSE06, relaxed": -0.84}, "(−1/−2)": {"r²SCAN": -0.91, "HSE06": -1.16, "DD-PBE0": -1.56, "HISS": -1.61, "HSE06, relaxed": -1.2}}, "those_levels_over_the_valence_edge_eV": {"(0/−2)": {"r²SCAN": 0.7, "HSE06": 1.65, "DD-PBE0": 2.2, "HISS": 2.27, "HSE06, relaxed": 1.64}, "(0/−1)": {"r²SCAN": 0.72, "HSE06": 1.82, "DD-PBE0": 2.38, "HISS": 2.54, "HSE06, relaxed": 1.82}, "(−1/−2)": {"r²SCAN": 0.69, "HSE06": 1.48, "DD-PBE0": 2.02, "HISS": 2.0, "HSE06, relaxed": 1.46}}, "correlation_energy_U,_the_second_electron's_level_less_the_first's_eV": {"r²SCAN": -0.02, "HSE06": -0.34, "DD-PBE0": -0.37, "HISS": -0.55, "HSE06, relaxed": -0.36}, "stablest_of_these_charges_at_the_conduction_edge,_before_any_hop": {"r²SCAN": "−2", "HSE06": "−2", "DD-PBE0": "−2", "HISS": "−2", "HSE06, relaxed": "−2"}, "those_methods_agree_on_it": true, "note_on_the_runs": "A run of rough relaxations has up to four, with the time of all and the steps of the longest.", "run_times": ["rough r²SCAN relaxations of a search, in our DFT code, 39 runs (180 to 181 atoms): 102 to 3,559 s each on 4 vCPUs (AMD EPYC, Intel Xeon).", "relaxations with a learned potential, and not DFT, 2 runs (181 atoms): 7 to 9 s each on one shared H100.", "r²SCAN relaxation and single point, in our DFT code, 4 runs (180 to 181 atoms): 517 to 708 s each on 8 vCPUs (Intel Xeon).", "single points in HSE06, DD-PBE0, HISS, with the search for lower states, in our DFT code, 3 runs (181 atoms): 48 to 114 s each on one H100.", "HSE06 relaxation and single point, in our DFT code, 4 runs (181 atoms): 26 to 56 s each on one H100.", "r²SCAN force constants by finite differences, in our DFT code, 3 runs (180 to 181 atoms): 284 to 1,298 s each on 8 vCPUs (AMD EPYC, Intel Xeon).", "the molecule O₂ in each method, in our DFT code (2 atoms): 256 s on 8 vCPUs (AMD EPYC).", "rough r²SCAN relaxations of a search, in our DFT code (180 atoms): 9 s on one H200.", "r²SCAN relaxation and single point, in our DFT code (180 atoms): 14 s on one H200.", "single points in HSE06, DD-PBE0, HISS, with the search for lower states, in our DFT code (180 atoms): 38 s on one H200.", "HSE06 relaxation and single point, in our DFT code (180 atoms): 20 s on one H200.", "single points in r²SCAN, HSE06, DD-PBE0, HISS, with the search for lower states, in our DFT code (180 atoms): 132 s on one H200.", "single points in HSE06, with the search for lower states, in our DFT code (180 atoms): 41 s on one H200."]}